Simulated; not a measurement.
{"formula": "LiLa2SbO6", "space_group": "P2_1/c", "property": "Seebeck coefficient against doping and temperature", "of": {"carriers": "electrons"}, "method": {"name": "Boltzmann equation at a constant relaxation time, on r²SCAN's bands with spin–orbit coupling", "program": "The DFT code and BoltzTraP2 26.3.1", "known_error": "In our only tests with gaps over 1 eV in r²SCAN, on three oxides and TiCoSb, whose gaps reach 2.2 eV, it fell short of all 14 measured coefficients, typically by a third."}, "notes": ["BoltzTraP2 interpolated the bands from 151 k-points that symmetry leaves distinct, and misses further points near the edges by about 2 meV.", "Each mass is that of one parabolic band with as many electrons and the same conductivity or Seebeck coefficient.", "The values without an axis are for grains of all orientations side by side. In so low a symmetry the axes are the conductivity's principal ones, which are found anew at each doping and temperature.", "While one sign of carrier conducts, the coefficient depends on how the relaxation time changes with energy, and not on its length. The second set of values has scattering in proportion to the density of states, which in doped crystals missed measurements by more, nearly always falling short, and sometimes had the wrong sign.", "The highest power factor is sought among the dopings of 10¹⁷ to 10²¹ per cm³ that give the coefficient the carriers' own sign, and leave the Fermi level within 0.5 eV of the gap.", "Doping only moves the Fermi level in the static crystal's bands, which is crude at 10²¹ per cm³. Phonon drag and polarons are left out, and whether the crystal can be so doped or so heated isn't calculated.", "The remaining notes are on the crystal's structure and ground state.", "The gap in r²SCAN is typically 20 to 30% too narrow, by our tests."], "values": {"net_doping_per_cm3": [1e+18, 1e+19, 1e+20, 1e+21], "seebeck_coefficient_microvolt_per_K": {"300 K": [-508, -312, -136, -30], "600 K": [-603, -405, -215, -63], "900 K": [-672, -474, -280, -109]}, "seebeck_coefficient_with_scattering_by_density_of_states_microvolt_per_K": {"300 K": [-450, -256, -88, 14], "600 K": [-540, -343, -154, -1], "900 K": [-611, -413, -219, -46]}, "seebeck_coefficient_by_axis_microvolt_per_K": {"best conducting": {"300 K": [-508, -312, -136, -32], "600 K": [-603, -406, -216, -69], "900 K": [-676, -478, -284, -116]}, "second": {"300 K": [-508, -312, -136, -26], "600 K": [-601, -404, -213, -55], "900 K": [-667, -469, -274, -100]}, "third": {"300 K": [-509, -313, -137, -32], "600 K": [-604, -407, -216, -64], "900 K": [-673, -475, -280, -108]}}, "conductivity_over_relaxation_time_1e18_per_ohm_m_s": {"300 K": [0.023, 0.23, 2.1, 13], "600 K": [0.019, 0.18, 1.7, 10], "900 K": [0.011, 0.11, 1.1, 6.7]}, "conductivity_over_relaxation_time_by_axis_1e18_per_ohm_m_s": {"best conducting": {"300 K": [0.029, 0.29, 2.7, 16], "600 K": [0.024, 0.23, 2.2, 13], "900 K": [0.014, 0.14, 1.3, 8.7]}, "second": {"300 K": [0.021, 0.21, 2.0, 12], "600 K": [0.017, 0.17, 1.6, 9.1], "900 K": [0.01, 0.1, 0.95, 5.9]}, "third": {"300 K": [0.019, 0.18, 1.7, 11], "600 K": [0.015, 0.15, 1.4, 8.3], "900 K": [0.0091, 0.091, 0.86, 5.5]}}, "fermi_level_above_the_conduction_band_bottom_eV": {"300 K": [-0.09, -0.03, 0.06, 0.24], "600 K": [-0.24, -0.12, 0.01, 0.2], "900 K": [-0.44, -0.26, -0.08, 0.13]}, "conductivity_mass_in_electron_masses": {"300 K": [1.2, 1.2, 1.3, 2.2], "600 K": [1.5, 1.5, 1.6, 2.8], "900 K": [2.5, 2.5, 2.7, 4.2]}, "seebeck_mass_in_electron_masses": {"300 K": [1.1, 1.1, 1.1, 1.0], "600 K": [1.2, 1.2, 1.2, 1.1], "900 K": [1.3, 1.3, 1.3, 1.3]}, "highest_power_factor_over_relaxation_time_1e10_W_per_m_K2_s": {"300 K": 4.0, "600 K": 8.6, "900 K": 11}, "doping_at_that_power_factor_per_cm3": {"300 K": 1e+20, "600 K": 2e+20, "900 K": 3e+20}, "seebeck_coefficient_at_that_power_factor_microvolt_per_K": {"300 K": -139, "600 K": -164, "900 K": -184}, "gap_of_these_bands_eV": 4.93}, "structure": {"cell": {"a": 5.625, "b": 5.734, "c": 9.744, "beta": 125.01}, "sites": [["Li", "2a", 0, 0, 0], ["La", "4e", 0.2383, 0.0452, 0.749], ["Sb", "2d", 0.5, 0, 0.5], ["O", "4e", 0.1725, 0.1969, 0.4549], ["O", "4e", 0.2566, 0.718, 0.4507], ["O", "4e", 0.349, 0.0264, 0.2598]], "relaxed_in": "r²SCAN", "starting_structure": "a measured one from the Crystallography Open Database"}, "ground_state": {"method": "r²SCAN", "program": "dft", "energy_above_hull_meV_per_atom": 0, "magnetic_order": "none"}, "notes_on_the_results": {"notes": ["The bands have a gap of 4.93 eV, against a gap of 4.93 eV without spin–orbit coupling. r²SCAN puts empty f bands too low and filled ones too high, so these results would be unreliable if the narrow f bands of La lay near a band edge, which this calculation doesn't tell.", "Within 0.3 eV of their bottom, the conduction bands have minima at Γ (one valley)."]}, "run_times": {"this_property": ["r²SCAN+SOC single point with band energies, 2 runs (20 atoms, 36 k-points): 32 s (bands at 48 k-points) and 57 s (bands at 143 k-points) on 16 vCPUs (AMD EPYC).", "BoltzTraP2, band interpolation and Boltzmann transport (20 atoms, 37 bands, 151 irreducible k-points): 8 s on 4 vCPUs (AMD EPYC).", "BoltzTraP2, band interpolation and search for valleys (20 atoms, 37 bands, 151 irreducible k-points): 3 s on 4 vCPUs (Intel Xeon).", "Together these used 24 vCPU-minutes."]}}